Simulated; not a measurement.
{"formula": "Ba2SrAlSi2", "space_group": "Ibam", "property": "magnetic ground state among collinear orders", "method": {"name": "r²SCAN", "program": "dft", "known_error": "On metals with no moment on V to Ni or in an f shell in our tests, it told rightly whether a magnet has a net moment or is an antiferromagnet in 4 of 7, gave moments to 7 of 18 that have no magnetic order, and made weak magnets' moments several times too large. Its competing phases and elements may have used any of our builds. Put on one zero, their energies agreed within 0.13 meV per atom in nine of ten, but about one magnetic run in fifty ended in another state."}, "notes": ["The moments are spins alone, and a site's is that within a sphere whose radius is about 0.4 of its atom's shortest bond.", "The polarisation is averaged over about 0.1 eV."], "caution": "Some of these results are doubtful; see the notes after them.", "values": {"magnetic_order": "ferromagnetic", "kind_of_order_is_decided_in_this_method": false, "net_moment_μB_per_formula_unit": 0.96, "magnetisation_T": 0.057, "site_moments_μB": {"Ba": 0.08, "Sr": 0.06}, "spin_polarisation_at_fermi_level_percent": 82, "list_of_orders": [{"order": "parallel spins", "energy_meV_per_magnetic_atom": 0}, {"order": "no moments", "energy_meV_per_magnetic_atom": 24}]}, "structure": {"cell": {"a": 7.81, "b": 14.374, "c": 6.967}, "sites": [["Ba", "8j", 0.1825, 0.3181, 0], ["Sr", "4a", 0, 0, 0.25], ["Al", "4b", 0.5, 0, 0.25], ["Si", "8j", 0.1957, 0.5839, 0]], "relaxed_in": "r²SCAN", "starting_structure": "a calculated one from the Alexandria database"}, "ground_state": {"method": "r²SCAN", "program": "dft", "energy_above_hull_meV_per_atom": 101}, "notes_on_the_results": {"notes": ["A rougher run with slight opposed spins ended close enough in energy to parallel spins that those may not be the lowest, so the kind of order isn't decided.", "By their coarse meshes of k-points, the list's energies can be several meV off.", "DFT often gives a metal weak moments that the real one lacks, so this one's may not be real.", "This is the lowest state found from seven collinear starts. The list's distances and energies, per Ba or Sr atom, are from rougher runs with fewer k-points, on the structure relaxed from parallel spins. With the two compared states relaxed and with the full k-points, the best other state lies 22 meV per Ba or Sr atom higher. Most of the moment lies outside the spheres of the atoms that count as magnetic, so these energies aren't couplings between those atoms' spins. One rougher run, whose opposed spins are slight within the atomic spheres, ended 5.1 meV per Ba or Sr atom above parallel spins, and isn't counted among the other states. So parallel spins may lead by less or not at all.", "It isn't a half-metal: the minority spin has a gap of 0.36 eV, but the Fermi level lies 0.16 eV above it."]}}